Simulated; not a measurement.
{"formula": "NbCo4Ru", "space_group": "F-43m", "property": "relaxed structure and formation energy", "method": {"name": "r²SCAN", "program": "our DFT code", "known_error": "On magnetic metals in our tests, it missed measured formation enthalpies by 0.08 eV per atom and volumes by 2% on average. Its competing phases and elements may have used any of our builds. Put on one zero, their energies agreed within 0.13 meV per atom in nine of ten, but about one magnetic run in fifty ended in another state."}, "notes": ["A learned potential took the relaxation's first steps, and DFT finished it. No distortion of lower symmetry was looked for, except any that an order of spins or orbitals brings, so the crystal may be unstable against one.", "The hull is built from a list of measured and predicted phases of these elements, in the same method. Most of those were relaxed by a learned potential and then loosely by DFT, which in a few left the potential's cell as it was.", "In our tests the cohesive energies of 22 transition metals missed by 0.4 eV per atom on average, and a compound carries its elements' errors in proportion.", "The states at the Fermi level are averaged over about 0.1 eV.", "The formation energy is relative to bcc Nb, ferromagnetic fcc Co (lower in r²SCAN than its usual form) and hcp Ru.", "Our list of phases has no other structure of this formula, so none was compared.", "r²SCAN puts the magnetic metals Cr, Fe and Co too low in energy beside many of their compounds, so one that has been made can seem unstable, most of all where that element is among its competing phases. In our tests, the formation energies of CoSb, Co₂P, Zr₂Co, HfCo₂, FeGe, FeSi and Cr₃Si lay about 0.1 to 0.2 eV per atom above measured ones, but those of Pt's alloys with Cr or Fe (CrPt₃, FePt, FePt₃ and Fe₃Pt) lay about as far below.", "The calculation leaves out spin–orbit coupling, which is strong on Ru, and can change or remove the moments, and with them the order and any gap.", "r²SCAN can give a metal moments that are too large, or that the real one lacks, and can choose the wrong order."], "structure": {"cell": {"a": 6.664}, "sites": [["Nb", "4a", 0, 0, 0], ["Co", "16e", 0.625, 0.625, 0.625], ["Ru", "4c", 0.25, 0.25, 0.25]], "relaxed_in": "r²SCAN", "before_relaxation": {"source": "a calculated one from the Alexandria database", "space_group": "F-43m", "cell": {"a": 6.694}, "sites": [["Nb", "4a", 0, 0, 0], ["Co", "16e", 0.6245, 0.6245, 0.6245], ["Ru", "4c", 0.25, 0.25, 0.25]]}}, "values": {"formation_energy_eV_per_atom": -0.09, "energy_above_hull_meV_per_atom": 13, "cohesive_energy_eV_per_atom": 5.36, "band_gap_eV": 0.0, "states_at_fermi_level_per_eV_per_atom": 0.71, "unenhanced_sommerfeld_coefficient_mJ_per_K2_per_mol_of_atoms": 1.68, "density_g_per_cm3": 9.65, "volume_Å3_per_atom": 12.33, "magnetic_order": "ferromagnetic", "kind_of_order_is_decided_in_this_method": true, "net_moment_μB_per_formula_unit": 7.51, "dimensions_of_bonding": 3, "is_polar": false, "nearest_neighbours_Å": {"Co–Co": 2.36, "Co–Ru": 2.76, "Nb–Co": 2.76}, "neighbours": {"Nb": "12 Co at 2.76 Å and 4 Ru at 2.89 Å", "Co": "6 Co at 2.36 Å, 3 Ru at 2.76 Å and 3 Nb at 2.76 Å [icosahedron]", "Ru": "12 Co at 2.76 Å and 4 Nb at 2.89 Å"}, "lowest_mixture_of_other_formulas": [{"formula": "Co", "share_of_atoms": 0.667}, {"formula": "NbRu", "space_group": "Immm", "share_of_atoms": 0.333, "formation_energy_eV_per_atom": -0.309, "structure_is_by_analogy": true}], "energy_above_that_mixture_meV_per_atom": 13}, "repeats": [{"of": "relaxation and ground state", "report": ["VASP relaxed NbCo₄Ru again in r²SCAN, from our DFT code's structure but with its own starting spins, with VASP's own PAW files and energies of the elements. Our DFT code's values are in brackets.", "It has space group F-43m, with a = 6.664 Å (6.664 Å).", "Formation energy: −0.089 eV per atom (−0.090).", "Volume: 12.33 Å³ per atom (12.33).", "Gap: 0.00 eV (0.00).", "Net moment: 7.49 μB per formula unit (7.51).", "Largest site moment: 1.89 μB (1.89).", "Magnetism: ferromagnetic, with a net moment of 7.49 μB per formula unit (μ₀M = 1.181 T). The moments within atomic spheres, whose radii are about 0.4 of each atom's shortest bond and so grow with it, are Nb −0.40, Co 1.89, Ru 0.98 μB. The opposed moments on Nb are too small to count in the order's name, and over 0.5 μB they would make it ferrimagnetic.", "This is the lowest state found from 12 collinear starts. On the structure relaxed from parallel spins, rougher runs with fewer k-points give the states these energies in meV per Co or Ru atom, by the share of pairs that are opposed: parallel, 0; 1/4 of Co–Co at 2.36 Å and half of Co–Ru at 2.76 Å (0.3 μB on Ru), +144; 1/4 of Co–Co at 2.36 Å and 1/4 of Co–Ru at 2.76 Å (0.6 μB on Ru), +149. With each relaxed and with the full k-points, the best other state (1/4 of Co–Co at 2.36 Å and 1/4 of Co–Ru at 2.76 Å) lies 125 meV per Co or Ru atom higher. The list leaves out further states, from +157 up."], "run_times": {"this_calculation": ["The learned potential PET-OMat, finite-difference Hessian to precondition DFT's relaxation, 4 runs: from 11 s to 11 s (both of those: 6 atoms) on 4 vCPUs (AMD EPYC), summing to 44 s."]}}], "run_times": {"relaxation_and_ground_state": ["The learned potential PET-OMat, first guess at the structure, which DFT may not use (6 atoms): 9 s on 4 vCPUs (Intel Xeon).", "Our DFT code, r²SCAN single point, 2 runs (6 atoms, spin-polarised): 10 s (5×5×5 k-mesh) and 27 s (9×9×9 k-mesh, light settings) on 4 vCPUs (AMD EPYC).", "Our DFT code, r²SCAN relaxation (6 atoms, 8×8×8 k-mesh, spin-polarised, 4 steps): 15 s on 4 vCPUs (AMD EPYC).", "Our DFT code, r²SCAN relaxation, 3 runs (spin-polarised): from 17 s (12 atoms, 256 k-points, 6 steps) to 20 s (12 atoms, 256 k-points, 7 steps) on 16 vCPUs (AMD EPYC), summing to 55 s.", "Our DFT code, r²SCAN single point, 8 runs: from 7 s (6 atoms, 9×9×9 k-mesh, light settings) to 53 s (12 atoms, 432 k-points, spin-polarised, light settings) on 4 vCPUs (AMD EPYC), summing to 3.0 min.", "Our DFT code, r²SCAN single point, 7 runs (12 atoms, spin-polarised): from 10 s to 34 s (both of those: 432 k-points, light settings) on 16 vCPUs (AMD EPYC), summing to 2.5 min.", "Our DFT code, r²SCAN single point with band energies (6 atoms, 11×11×11 k-mesh, bands at 108 k-points, spin-polarised): 28 s on 4 vCPUs (AMD EPYC).", "Together these used 73 vCPU-minutes."]}}